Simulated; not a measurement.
{"film": "amorphous In–Ga–Zn oxide (In:Ga:Zn = 1:3:6)", "defect": "one H in an oxygen vacancy", "method": "Plane-wave PAW DFT in VASP 6.6.1, with the potentials In_d, Ga_d_GW, Zn, O and H, at 450 eV, in a periodic amorphous cell of about 72 metal atoms, made self-consistent at the one k-point (¼, ¼, ¼). Each run begins with a rough one in PBEsol, which in a charged cell gives a BRMIX warning, as it starts from neutral atoms. Every run is a single point at a structure that r²SCAN relaxed in our DFT code, in a cell that a learned potential had quenched. A defect's structure is a minimum from a search about one site. It needn't be the lowest there, nor its charge the stable one. The cell has one defect for about 100 O, and a uniform background cancels any charge. Its O are matched to the perfect film's by the least movement, which also names any vacant site, and a distance from the defect is from the nearest of that site and its H. r²SCAN and LAK are meta-GGAs, and HSE06 is a screened hybrid. A shift is a core electron's binding energy, as XPS sees it, less its element's mean in the perfect cell. An initial-state shift has no hole, and is that of the depth of r²SCAN's 1s level, for the metals too. A shift with the hole comes from the cost in total energy of taking an electron from one atom's O 1s, In 3d, Ga 2p or Zn 2p shell and out of the cell, while the valence electrons relax, without spin, and the atoms and the other core electrons are held. That cost less the 1s level's depth is set against its mean over eight O, or two atoms of that metal, drawn at random from the perfect cell, and the difference is added to the initial-state shift. A defect's cell is aligned with the perfect one on the levels of the half of the atoms that lie furthest from the defect. The atoms described are any hydroxyl's O, the nearest metal to any H on metal and, where electrons are trapped, the nearby metal or pair of metals whose spheres gain most s electrons in r²SCAN. Beside an H, those must also match the metals that hold the electrons in our DFT code. If that leaves no O or no metal, the most changed one is added, which is that within 4 Å whose 1s level the defect moves most, up or down. In, Ga and Zn count as bonded to O within 2.65, 2.35 and 2.5 Å, and to H within 2.45, 2.2 and 2.25, and H to O within 1.3.", "film's_making": "The film is modelled by 8 cubic, periodic and stoichiometric cells of 154 atoms, with no surface and no hydrogen of their own. A learned potential cooled each from a melt, at 10 K/ps from 1,900 to 700 K, at no pressure. r²SCAN relaxed the cells to zero pressure, though a cube keeps a shear stress of about 1 GPa, and aged them: it put a vacancy (neutral, and +2) or a proton at each O, or a hydride beside each metal atom, relaxed, undid that and relaxed again, and kept any form that was over 0.04 eV lower with no O–O or metal–metal bond. A wider search can still find lower ones. A sputtered or ALD film isn't made so, and its structure may differ.", "known_errors": "An initial-state shift can have the wrong sign beside a defect: in our first 450 or so defects, r²SCAN's hole added 0.4 to 1.0 eV at a hydroxyl, and took 0.3 to 1.0 eV from a metal with trapped electrons, 0.2 ± 0.1 from a hydride's metal and 0.1 ± 0.2 from an O beside a vacancy. Beside a charged defect that was alone, with no free carriers, the shifts would be roughly 0.2 eV higher for each positive charge and lower for each negative one, which can be 100% of them, and that isn't added. The few drawn atoms leave the zero of the shifts with a hole unsure by about 0.04 eV, or 8% of a shift of 0.5 eV. In five defects' cells, a cutoff of 600 eV or four k-points moved r²SCAN's shifts by at most 0.01 eV, or 2% of their mean size. Between gases, such shifts were within about 5% of those of PySCF with all electrons, though each metal had only two or three gases. No larger cell was tried, and no second code has repeated a film.", "lab_check": "Against hydroxyls' measured O 1s shifts in eight crystalline hydroxides and oxyhydroxides, r²SCAN's were 14% (0.16 eV) off on average, mostly too small, which passes our bar of 25%. LAK's and HSE06's were 12% off. In amorphous InGaZnO₄, ZnGa₂O₄ and ZnAl₂O₄, seven separations of O 1s from a metal's line, less the same in that metal's own oxide, were 92% (0.23 eV) off in r²SCAN, which misses that bar, though the sources themselves scatter by 0.1 to 0.3 eV. The shifts of metal–metal bonds in GaSe and InSe had the right sign and were 33% too small, but are too few for a test. No shift at a vacancy or a hydride was checked.", "series": "XPS shifts: single H atoms in oxygen vacancies in amorphous In–Ga–Zn oxide (In:Ga:Zn = 1:3:6)", "cell": {"name": "cell 4, site 70", "atoms_with_no_defect": "In7 Ga21 Zn42 O84", "side_Å": 12.47, "film's_density_g/cm³": 5.44}, "charge": "−1", "hydrogen_is": "H on metal", "metals_about_the_vacant_site_in_the_perfect_film": "Ga2Zn2", "atoms_within_4_Å_of_the_defect_or_described_below,_by_their_numbers_in_this_cell,_xyz_in_Å": "the vacant site: -0.04 -0.33 -0.25; H 153: 0.00 0.00 0.00; Ga 22: 0.41 -0.30 1.48; Zn 61: -0.94 1.90 -0.58; Ga 15: 1.63 -0.18 -1.74; O 139: 0.75 -1.80 -1.94; O 152: 0.41 1.23 -2.14; Zn 68: -0.56 -2.84 -0.78; O 150: 2.61 0.28 -0.19; O 148: -2.22 1.35 0.77; O 141: -1.05 -1.08 2.28; O 78: -2.18 -2.14 -0.08; O 108: 0.91 1.25 2.43; Zn 51: -2.58 -0.63 1.13; O 110: 1.84 -1.55 1.80; O 87: 0.64 2.97 0.00; Ga 9: 3.34 -1.14 0.76; Ga 10: 1.01 3.03 1.78; O 140: -2.04 -1.29 -3.16; Zn 35: -0.23 -1.75 -3.68; Zn 65: 0.90 -3.64 1.19; Zn 53: 1.63 2.88 -1.74; Zn 66: -3.55 -1.43 -1.41", "about_this_form": ["The perfect film here is a lower form of the cell, to which the search for this defect led, though the drawn atoms are the first form's.", "Its H is bonded as at charge +1, and metals nearby trap the two further electrons. Except in Ga-rich films with no In, such forms nearly always lie over their site's form at +1 in HSE06, even with the Fermi level at the conduction edge."], "atoms": [{"line": "O 1s of atom 139", "is": "the most changed O within 4 Å", "neighbours_(and_how_many_O_each_metal_has)": "Ga at 1.85 Å (4 O), Zn at 2.00 Å (4 O), Zn at 2.03 Å (3 O), In at 2.32 Å (5 O)", "from_the_defect_Å": 2.37, "in_the_perfect_film": "Zn at 2.00 Å (5 O), Ga at 2.01 Å (5 O), In at 2.05 Å (5 O), Zn at 2.07 Å (4 O)", "moved_from_there_Å": 0.27, "initial-state_shift_in_r²SCAN_eV": 0.2, "of_which_the_change_from_the_perfect_film_eV": -0.53, "shift_with_the_hole_eV": {"r²SCAN": -0.06, "LAK": -0.07, "HSE06": -0.09}}, {"line": "Ga 2p of atom 22", "is": "the nearest metal to an H on metal", "neighbours": "O at 1.84, 1.88 and 1.93 Å; H at 1.56 Å; nearest metal Zn at 3.02 Å", "from_the_defect_Å": 1.56, "in_the_perfect_film": "O at 1.82, 1.83, 1.87 and 1.93 Å; nearest metal Zn at 3.07 Å", "moved_from_there_Å": 0.2, "initial-state_shift_in_r²SCAN_eV": 0.36, "of_which_the_change_from_the_perfect_film_eV": 0.14, "shift_with_the_hole_eV": {"r²SCAN": 0.22, "LAK": 0.21, "HSE06": 0.23}}, {"line": "Zn 2p of atom 65", "is": "a metal with a share of the trapped electrons", "neighbours": "O at 1.95, 1.96 and 2.37 Å; nearest metal Zn at 2.58 Å", "from_the_defect_Å": 3.72, "in_the_perfect_film": "O at 1.88, 1.93, 2.01 and 2.07 Å; nearest metal Zn at 2.69 Å", "moved_from_there_Å": 1.05, "s_electrons_gained_in_r²SCAN": 0.07, "initial-state_shift_in_r²SCAN_eV": 0.79, "of_which_the_change_from_the_perfect_film_eV": 0.66, "shift_with_the_hole_eV": {"r²SCAN": 0.08, "LAK": 0.03, "HSE06": 0.05}}, {"line": "Zn 2p of atom 68", "is": "a metal with a share of the trapped electrons", "neighbours": "O at 1.90, 1.95 and 2.03 Å; nearest metal Zn at 2.58 Å", "from_the_defect_Å": 2.61, "in_the_perfect_film": "O at 1.89, 2.00, 2.08, 2.16 and 2.29 Å; nearest metal Zn at 2.81 Å", "moved_from_there_Å": 0.93, "s_electrons_gained_in_r²SCAN": 0.06, "initial-state_shift_in_r²SCAN_eV": 0.43, "of_which_the_change_from_the_perfect_film_eV": 0.61, "shift_with_the_hole_eV": {"r²SCAN": -0.15, "LAK": -0.23, "HSE06": -0.17}}], "other_atoms_within_4_Å": {"columns": "the atom (and its neighbours), its distance from the defect in Å, its initial-state shift in r²SCAN, and the change in that from the perfect film, in eV", "rows": ["Zn 61 (4 O and 1 H, was 5 O) 2.20 0.63 0.36", "Ga 15 (4 O, was 5 O) 2.24 0.25 0.15", "O 152 (Ga2Zn2) 2.50 0.67 0.28", "O 150 (Ga2Zn) 2.63 0.22 0.25", "O 148 (Zn4) 2.71 0.12 0.09", "O 141 (GaZn2) 2.73 -0.41 -0.11", "O 78 (Zn4) 2.81 -0.55 0.03", "O 108 (Ga3) 2.87 0.55 -0.15", "Zn 51 (4 O, was 5 O) 2.88 -0.14 -0.02", "O 110 (Ga2Zn2) 3.00 0.96 -0.08", "O 87 (GaZn3) 3.04 0.17 -0.04", "Ga 9 (4 O) 3.61 0.41 0.00", "Ga 10 (4 O) 3.66 0.31 0.17", "O 140 (Zn4) 3.66 -0.15 -0.29", "Zn 35 (4 O) 3.72 -0.36 -0.46", "Zn 53 (4 O) 3.74 0.08 -0.21", "Zn 66 (5 O, was 4 O) 3.86 -0.12 -0.29"]}, "initial-state_shifts_in_r²SCAN_of_the_cell's_83_O": {"mean_change_from_the_perfect_film_of_the_10_within_4_Å_eV": -0.06, "greatest_eV": {"here": 0.96, "at_the_same_sites_in_the_perfect_film": 1.04}, "number_over_+0.8_eV": {"here": 2, "at_the_same_sites_in_the_perfect_film": 4}}, "rough_addition_to_the_shifts_beside_the_defect_if_it_were_alone,_with_no_background_or_free_carriers,_as_a_point_charge_in_the_film's_calculated_static_permittivity_eV": -0.23, "mean_seconds_for_one_hole_on_16_vCPUs,_with_the_last_two_starting_from_r²SCAN's_orbitals": {"the start in PBEsol": 210, "r²SCAN": 283, "LAK": 383, "HSE06": 2415}, "run_times": ["r²SCAN ground state, with core levels and field gradients, in VASP, 2 runs (154 atoms): 354 to 503 s each on 16 vCPUs (Intel Xeon).", "single points with a core hole in r²SCAN, then LAK, then HSE06, in VASP, 4 runs (154 atoms): 2,669 to 3,782 s each on 16 vCPUs (AMD EPYC, Intel Xeon).", "LAK ground state, with core levels and field gradients, in VASP (154 atoms): 594 s on 16 vCPUs (Intel Xeon).", "HSE06 ground state, with core levels and field gradients, in VASP (154 atoms): 3,536 s on 16 vCPUs (AMD EPYC)."]}